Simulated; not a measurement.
{"formula": "PrFe4P12", "space_group": "Im-3", "property": "relaxed structure and ground state", "method": {"name": "OFR2", "program": "VASP 6.6.1", "in_general": "The crystal is relaxed with density functional theory in VASP, a plane-wave PAW code, using OFR2, a meta-GGA functional that takes the density's Laplacian in place of the orbitals' kinetic energy, with spin. DFT starts from a learned potential's guess (PET-MAD or PET-OMat) where that lies near the starting structure, and from the starting structure too where the guess goes far. A few collinear magnetic orders are tried wherever a moment survives, and the relaxation keeps the starting symmetry unless such an order lowers it. All this is at 0 K, for perfectly ordered crystals, without zero-point energy, spin–orbit coupling, a Hubbard U or long-range dispersion forces. VASP gives the energies, forces and stresses, and our own optimiser moves the atoms and the cell, with the stress corrected for the finite cutoff. In our tests 14 of 17 magnets with up to four atoms gave a result, for 4 to 38 core-hours each, and most larger ones hadn't after three hours on 16 CPUs. Its stress missed its energy's slope by enough to move the volumes of elemental H, Mn and Fe by 4 to 5%, and its forces on Zr were noisy by up to 0.08 eV/Å. Two elements that it doesn't take here converged in it to energies that seem too low by over 0.1 eV per atom, and a compound could do the same.", "caveats": ["Holding 4f in the core can leave false steps in formation energy against La and Lu, which keep it in the valence. We haven't measured them in OFR2. A frozen 4f shell overstates the lanthanides' contraction. In our r²SCAN tests against measured cells, insulators' volumes were typically 2% too large with Pr or Nd and 1 to 2% too small with Dy to Tm, against 0.5% too large with Y, La or Lu.", "In our tests this functional took one or more elements, which it isn't run on, to energies that seem too low by over 0.1 eV per atom. A compound could do the same.", "Our PAW files hold the 4f electrons of Pr in the core, as those of a trivalent ion, so its 4f moments and levels are left out unless a method treats that shell by name."]}, "notes": ["Pr is calculated as trivalent, with its 4f electrons held in the core, so their moment and levels are left out.", "Holding 4f in the core can leave false steps in formation energy against La and Lu, which keep it in the valence. We haven't measured them in OFR2. A frozen 4f shell overstates the lanthanides' contraction. In our r²SCAN tests against measured cells, insulators' volumes were typically 2% too large with Pr or Nd and 1 to 2% too small with Dy to Tm, against 0.5% too large with Y, La or Lu."], "structure": {"cell": {"a": 7.788}, "sites": [["Pr", "2a", 0, 0, 0], ["Fe", "8c", 0.25, 0.25, 0.25], ["P", "24g", 0, 0.1515, 0.3526]], "relaxed_in": "OFR2", "starting_structure": "a measured one from the Crystallography Open Database", "before_relaxation": {"space_group": "Im-3", "cell": {"a": 7.813}, "sites": [["Pr", "2a", 0, 0, 0], ["Fe", "8c", 0.25, 0.25, 0.25], ["P", "24g", 0, 0.1508, 0.3521]]}}, "values": {"volume_Å3_per_atom": 13.89, "density_g_per_cm3": 5.17, "formation_energy_eV_per_atom": -0.631, "band_gap_eV": 0.0, "magnetic_order_without_4f_moments": "none"}, "measured": ["Measured at an unlisted temperature: a = 7.813 Å (Journal of Alloys and Compounds 323, 516, 2001; COD 1526596). The relaxed volume is 1.0% smaller. In the measured cell, the relaxed fractional coordinates put every atom within 0.01 Å of its measured place."], "notes_on_the_results": {"notes": ["Relaxed PrFe₄P₁₂: space group Im-3, 17 atoms in the primitive cell, 13.89 Å³ per atom, 5.17 g/cm³", "Neighbours: Pr has 12 P at 2.99 Å and 8 Fe at 3.37 Å [distorted PrP₁₂ icosahedron]. Fe has 6 P at 2.24 Å and 2 Pr at 3.37 Å [FeP₆ octahedron, angles 82 to 98°]. P has 2 Fe at 2.24 Å, 2 P at 2.30 and 2.36 Å and 1 Pr at 2.99 Å. The shortest Fe–Fe distance is 3.89 Å.", "Formation energy: −0.631 eV per atom, from double hcp Pr (space group P6_3/mmc), ferromagnetic bcc Fe (space group Im-3m) and black P (space group Cmce; measured enthalpies usually start from red P or else from white P, which lies higher).", "Magnetism: no moments. No lower state came from starting with parallel or opposed spins. Pr's 4f moment is left out, since its 4f electrons are held in the core.", "Band gap (OFR2): none, so it is a metal. The density of states at the Fermi level, averaged over about 0.1 eV, is 0.40 per eV per atom."]}, "run_times": {"this_calculation": ["VASP, OFR2 single point, 6 runs (17 atoms, light settings): from 2.1 min (5×5×5 k-mesh) to 6.7 min (5×5×5 k-mesh, spin-polarised) on 4 vCPUs, summing to 28 min.", "VASP, OFR2 single point, 4 runs: from 3.3 min (17 atoms, 6×6×6 k-mesh) to 14 min (34 atoms, 54 k-points, spin-polarised, light settings) on 16 vCPUs (AMD EPYC), summing to 33 min.", "The learned potential PET-OMat, finite-difference Hessian to precondition DFT's relaxation (17 atoms): 8 s on 4 vCPUs (Intel Xeon).", "VASP, OFR2 relaxation (17 atoms, 5×5×5 k-mesh, 3 steps): 3.9 min on 16 vCPUs (AMD EPYC).", "VASP, OFR2 single point with band energies (17 atoms, 6×6×6 k-mesh, bands at 35 k-points): 3.9 min on 16 vCPUs (AMD EPYC).", "Together these used 13 vCPU-hours."]}}